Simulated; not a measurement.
{"material": "Co(0001) on LaInO₃(001) (orthorhombic perovskite structure)", "family": "metal films on oxides and halides", "design": {"metal": "Co(0001)", "substrate": "LaInO3(001)"}, "interface": "Co(0001) on LaInO₃(001) (orthorhombic perovskite structure)", "metal_structure": "hcp", "model": "A clean film on a clean face, at 0 K. It is strained to a common cell with at least six of its atoms to a layer, and never to a smaller one or a multiple of that, even where the two lattices match, so it usually meets the face at many different sites. The work of adhesion is the work to part them, or twice the metal's surface energy if that is less. The contact angle follows from it by the Young–Dupré equation.", "method": "r²SCAN+rVV10 with PAW at 450 eV, in the DFT code. The learned potential PET-MAD searched for the face's reconstruction and the film's placing, and DFT relaxed the lowest that it found, with the ceramic's lower half held and the film's outer layers rigid. There is no dipole correction. Each material's crystal and surface energy, and an insulator's band edges, were calculated once beforehand, and aren't among this design's timed runs.", "check_against_measurements": {"summary": "The work of adhesion was compared with published wetting, mostly read at second hand (Harding 1970, Ogino 1973, Li 1992, Gladkikh 2015, and others). Nearly all is of liquid drops, whose works were divided by 0.78, the median ratio of the liquids' measured tensions to the calculated surface energies. On 46 pairs, changes were 0.73 J/m² off, against 0.84 for predicting none, but changes of substrate alone were no better than predicting none, and Fe, Co and Ni on silica came out about 1 J/m² too low. So the least change is supported only for a change of metal. A single contact angle, fitted to all pairs, does better, at 0.60. Pairs that reacted in the laboratory were left out, though some are allowed here, such as Ti on MgO. The angle was not scored, and the height and the barrier are unchecked. Three pairs that were found later, on Y₂O₃ and BaTiO₃, were missed by 0.4 to 0.6 J/m², and leave those figures nearly as they are. Only 16 of the listed crystals were compared, so the rest are unchecked, as are films of Sb, Bi and compounds.", "properties": {"work of adhesion": {"bar": "missed, with an error in a change of 0.73 J/m² where at most 0.45 was allowed, and 73% of signs right where 80% were needed", "least_change_taken_as_resolved": "0.8 J/m²"}}, "failed": {"a work of adhesion's change between two substrates": "an error in a change of 0.68 J/m², against a bar of 0.45 and 0.60 for predicting no change"}}, "known_limit": "The work to part is the strained film's, while the metal's surface energy is the unstrained one. The contact angle, the cap on the work of adhesion and any interface energy therefore mix the two, and may be biased where the strain changes the film's area by over 5%, as it does in this cell. The size of that bias wasn't calculated.", "warnings": ["The pair was screened for reactions by a potential with no spin, which can miss this metal's."], "work_of_adhesion_J_per_m2": 1.77, "work_to_part_J_per_m2": 1.77, "work_to_part_before_sides_relax_J_per_m2": 3.07, "work_to_part_by_PET_MAD_J_per_m2": 1.93, "given_back_as_sides_relax_J_per_m2": {"film": 0.19, "ceramic": 1.11}, "contact_angle_degrees": 108, "metal_surface_energy_J_per_m2": 2.55, "ceramic_surface_energy_mean_of_both_faces_J_per_m2": 1.44, "first_layer_above_highest_ceramic_atom_angstrom": 1.42, "first_layer_to_nearest_ceramic_atom": {"Co–O": {"least_angstrom": 1.92, "mean_angstrom": 2.46, "film_atoms": 20, "film_atoms_near_the_least": 12, "near_means_within_angstrom": 0.35}, "Co–La": {"least_angstrom": 3.02, "mean_angstrom": 3.54, "film_atoms": 20, "film_atoms_near_the_least": 8, "near_means_within_angstrom": 0.35}, "Co–In": {"least_angstrom": 2.64, "mean_angstrom": 3.31, "film_atoms": 20, "film_atoms_near_the_least": 6, "near_means_within_angstrom": 0.35}}, "in_the_top_angstrom_of_a_cell_of_the_bare_face": "3 O, 2 La and 2 In", "area_angstrom2": 97.5, "film_principal_strains": [-0.0369, -0.0373], "angle_as_laid_between_film_shortest_in_plane_bond_and_face_shortest_repeat_degrees": 0.0, "k_mesh": [3, 2, 1], "electron_barrier_with_HSE06_edges_eV": 1.37, "ceramic_HSE06_gap_on_its_mesh_eV": 4.39, "barrier_range_over_the_middle_atoms_eV": 0.59, "barrier_definition": "The bulk's HSE06 conduction edge, lined up on the electrostatic potential at the slab's middle atoms, less the slab's r²SCAN+rVV10 Fermi level. The range is the span of those atoms' line-ups. That span is between single sites of a thin, relaxed slab, and isn't the mean's error. In 173 test designs the innermost atoms alone moved the mean by at most about 0.25 eV.", "bulk_HSE06_and_r2SCAN_edges_seconds_on_16_CPUs": 162, "crystals": ["LaInO₃ is indexed in Pnma, with a = 5.934 Å, b = 8.219 Å, c = 5.718 Å, as DFT relaxed it. It started from the Crystallography Open Database's entry 2013696, which PET-MAD relaxed first."], "structure_relaxed_by_PET_MAD": {"cell_angstrom": [[0.0, 8.219, 0.0], [-11.869, 0.0, 0.0], [0.0, 0.0, 29.023]], "elements": ["O", "O", "O", "O", "O", "O", "La", "La", "In", "In", "In", "In", "La", "La", "O", "O", "O", "O", "O", "O", "O", "O", "O", "O", "O", "O", "La", "La", "In", "In", "In", "In", "La", "La", "O", "O", "O", "O", "O", "O", "O", "O", "O", "O", "O", "O", "La", "La", "In", "In", "In", "In", "La", "La", "O", "O", "O", "O", "O", "O", "O", "O", "O", "O", "O", "O", "La", "La", "In", "In", "In", "In", "La", "La", "O", "O", "O", "O", "O", "O", "Co", "Co", "Co", "Co", "Co", "Co", "Co", "Co", "Co", "Co", "Co", "Co", "Co", "Co", "Co", "Co", "Co", "Co", "Co", "Co", "Co", "Co", "Co", "Co", "Co", "Co", "Co", "Co", "Co", "Co", "Co", "Co", "Co", "Co", "Co", "Co", "Co", "Co", "Co", "Co", "Co", "Co", "Co", "Co", "Co", "Co", "Co", "Co", "Co", "Co", "Co", "Co", "Co", "Co", "Co", "Co", "Co", "Co", "Co", "Co", "Co", "Co", "Co", "Co", "Co", "Co", "Co", "Co", "Co", "Co", "Co", "Co", "Co", "Co", "Co", "Co", "Co", "Co", "Co", "Co"], "positions_angstrom": [[-2.152, 4.197, 5.5], [-8.086, 4.197, 5.5], [-2.152, 8.13, 5.5], [-8.086, 8.13, 5.5], [-11.554, 2.054, 5.646], [-5.62, 2.054, 5.646], [-3.191, 6.163, 6.271], [-9.125, 6.163, 6.271], [-6.187, 0.082, 6.353], [-0.253, 0.082, 6.353], [-6.187, 4.025, 6.353], [-0.253, 4.025, 6.353], [-3.24, 2.054, 6.011], [-9.175, 2.054, 6.011], [-5.663, 6.164, 6.522], [-11.597, 6.164, 6.522], [-4.272, 3.704, 7.445], [-10.206, 3.704, 7.445], [-4.272, 0.404, 7.445], [-10.206, 0.404, 7.445], [-1.091, 3.756, 8.256], [-7.026, 3.756, 8.256], [-1.092, 0.353, 8.255], [-7.026, 0.353, 8.255], [-2.704, 6.164, 8.518], [-8.638, 6.164, 8.518], [-5.642, 2.054, 9.151], [-11.576, 2.054, 9.151], [-2.988, 0.009, 9.166], [-8.923, 0.009, 9.166], [-2.988, 4.099, 9.167], [-8.922, 4.099, 9.167], [-0.289, 6.164, 9.259], [-6.223, 6.164, 9.259], [-3.253, 2.054, 9.793], [-9.187, 2.054, 9.793], [-4.758, 4.597, 10.318], [-10.692, 4.597, 10.318], [-4.758, 7.732, 10.318], [-10.692, 7.732, 10.318], [-1.835, 4.568, 10.975], [-7.728, 4.697, 10.88], [-1.808, 7.674, 10.922], [-7.769, 7.746, 10.94], [-0.316, 2.054, 11.482], [-6.196, 2.067, 11.485], [-3.296, 6.149, 11.968], [-9.216, 6.188, 11.967], [-5.969, 0.015, 12.005], [-0.054, -0.008, 12.05], [-5.987, 4.137, 12.02], [-0.028, 4.093, 12.057], [-2.742, 2.067, 12.237], [-8.673, 2.013, 12.202], [-5.705, 6.166, 12.601], [-11.64, 6.154, 12.655], [-4.241, 3.664, 13.336], [-10.185, 3.609, 13.339], [-4.312, 0.39, 13.384], [-10.116, 0.434, 13.195], [-1.264, 3.652, 13.861], [-7.307, 3.602, 13.614], [-1.379, 0.575, 13.702], [-7.207, 0.372, 13.766], [-2.786, 6.143, 14.274], [-8.536, 6.132, 14.299], [-5.812, 2.162, 14.713], [0.298, 2.003, 14.797], [-2.931, -0.033, 15.105], [-9.048, -0.158, 15.102], [-3.001, 4.111, 15.149], [-8.807, 4.14, 15.044], [-0.422, 6.018, 14.897], [-6.144, 6.564, 14.822], [-3.543, 2.003, 15.521], [-8.983, 1.975, 15.431], [-5.911, 4.536, 16.207], [-10.813, 4.511, 16.168], [-5.948, 8.572, 16.314], [-11.229, 7.959, 15.591], [-3.551, 14.091, 17.604], [-3.546, 10.027, 17.416], [-4.708, 7.887, 17.49], [-5.956, 14.048, 17.629], [-4.772, 12.038, 17.52], [-5.993, 9.942, 17.637], [-7.209, 7.899, 17.48], [-8.33, 14.1, 17.63], [-7.175, 12.023, 17.394], [-8.456, 10.022, 17.286], [-9.504, 7.915, 17.694], [-10.713, 14.085, 17.6], [-9.556, 12.062, 17.583], [-10.731, 9.977, 17.735], [-11.846, 7.944, 17.362], [-13.1, 14.111, 17.707], [-11.936, 12.026, 17.509], [-13.066, 9.977, 17.636], [-2.361, 7.912, 17.576], [-2.371, 12.076, 17.616], [-3.587, 7.239, 19.505], [-3.595, 11.333, 19.49], [-4.761, 9.295, 19.536], [-5.956, 7.251, 19.509], [-4.759, 13.4, 19.56], [-5.968, 11.344, 19.5], [-7.163, 9.299, 19.546], [-8.322, 7.239, 19.535], [-7.156, 13.39, 19.551], [-8.33, 11.338, 19.41], [-9.502, 9.302, 19.57], [-10.734, 7.237, 19.518], [-9.512, 13.406, 19.57], [-10.712, 11.355, 19.574], [-11.912, 9.282, 19.55], [-13.072, 7.26, 19.536], [-11.897, 13.405, 19.57], [-13.075, 11.347, 19.52], [-2.423, 9.3, 19.518], [-2.41, 13.407, 19.579], [-3.587, 14.087, 21.52], [-3.587, 9.977, 21.52], [-4.774, 7.922, 21.52], [-5.96, 14.087, 21.52], [-4.774, 12.032, 21.52], [-5.96, 9.977, 21.52], [-7.147, 7.922, 21.52], [-8.334, 14.087, 21.52], [-7.147, 12.032, 21.52], [-8.334, 9.977, 21.52], [-9.521, 7.922, 21.52], [-10.708, 14.087, 21.52], [-9.521, 12.032, 21.52], [-10.708, 9.977, 21.52], [-11.895, 7.922, 21.52], [-13.081, 14.087, 21.52], [-11.895, 12.032, 21.52], [-13.081, 9.977, 21.52], [-2.4, 7.922, 21.52], [-2.4, 12.032, 21.52], [-3.587, 7.238, 23.523], [-3.587, 11.347, 23.523], [-4.773, 9.292, 23.523], [-5.96, 7.238, 23.523], [-4.773, 13.402, 23.523], [-5.96, 11.347, 23.523], [-7.147, 9.292, 23.523], [-8.334, 7.238, 23.523], [-7.147, 13.402, 23.523], [-8.334, 11.347, 23.523], [-9.521, 9.292, 23.523], [-10.708, 7.238, 23.523], [-9.521, 13.402, 23.523], [-10.708, 11.347, 23.523], [-11.895, 9.292, 23.523], [-13.081, 7.238, 23.523], [-11.895, 13.402, 23.523], [-13.081, 11.347, 23.523], [-2.4, 9.292, 23.523], [-2.4, 13.402, 23.523]]}, "structure_relaxed_by_DFT": {"cell_angstrom": [[0.0, 8.219, 0.0], [-11.869, 0.0, 0.0], [0.0, 0.0, 29.023]], "elements": ["O", "O", "O", "O", "O", "O", "La", "La", "In", "In", "In", "In", "La", "La", "O", "O", "O", "O", "O", "O", "O", "O", "O", "O", "O", "O", "La", "La", "In", "In", "In", "In", "La", "La", "O", "O", "O", "O", "O", "O", "O", "O", "O", "O", "O", "O", "La", "La", "In", "In", "In", "In", "La", "La", "O", "O", "O", "O", "O", "O", "O", "O", "O", "O", "O", "O", "La", "La", "In", "In", "In", "In", "La", "La", "O", "O", "O", "O", "O", "O", "Co", "Co", "Co", "Co", "Co", "Co", "Co", "Co", "Co", "Co", "Co", "Co", "Co", "Co", "Co", "Co", "Co", "Co", "Co", "Co", "Co", "Co", "Co", "Co", "Co", "Co", "Co", "Co", "Co", "Co", "Co", "Co", "Co", "Co", "Co", "Co", "Co", "Co", "Co", "Co", "Co", "Co", "Co", "Co", "Co", "Co", "Co", "Co", "Co", "Co", "Co", "Co", "Co", "Co", "Co", "Co", "Co", "Co", "Co", "Co", "Co", "Co", "Co", "Co", "Co", "Co", "Co", "Co", "Co", "Co", "Co", "Co", "Co", "Co", "Co", "Co", "Co", "Co", "Co", "Co"], "positions_angstrom": [[-2.152, 4.197, 5.5], [-8.086, 4.197, 5.5], [-2.152, 8.13, 5.5], [-8.086, 8.13, 5.5], [-11.554, 2.054, 5.646], [-5.62, 2.054, 5.646], [-3.191, 6.163, 6.271], [-9.125, 6.163, 6.271], [-6.187, 0.082, 6.353], [-0.253, 0.082, 6.353], [-6.187, 4.025, 6.353], [-0.253, 4.025, 6.353], [-3.24, 2.054, 6.011], [-9.175, 2.054, 6.011], [-5.663, 6.164, 6.522], [-11.597, 6.164, 6.522], [-4.272, 3.704, 7.445], [-10.206, 3.704, 7.445], [-4.272, 0.404, 7.445], [-10.206, 0.404, 7.445], [-1.091, 3.756, 8.256], [-7.026, 3.756, 8.256], [-1.092, 0.353, 8.255], [-7.026, 0.353, 8.255], [-2.704, 6.164, 8.518], [-8.638, 6.164, 8.518], [-5.642, 2.054, 9.151], [-11.576, 2.054, 9.151], [-2.988, 0.009, 9.166], [-8.923, 0.009, 9.166], [-2.988, 4.099, 9.167], [-8.922, 4.099, 9.167], [-0.289, 6.164, 9.259], [-6.223, 6.164, 9.259], [-3.253, 2.054, 9.793], [-9.187, 2.054, 9.793], [-4.758, 4.597, 10.318], [-10.692, 4.597, 10.318], [-4.758, 7.732, 10.318], [-10.692, 7.732, 10.318], [-1.832, 4.596, 10.954], [-7.74, 4.665, 10.887], [-1.824, 7.698, 10.932], [-7.756, 7.724, 10.916], [-0.342, 2.058, 11.472], [-6.183, 2.07, 11.482], [-3.298, 6.155, 11.97], [-9.208, 6.177, 11.955], [-5.982, 0.02, 12.005], [-0.057, 0.004, 12.037], [-5.992, 4.138, 12.02], [-0.045, 4.097, 12.037], [-2.766, 2.058, 12.238], [-8.683, 2.043, 12.19], [-5.729, 6.176, 12.592], [-11.642, 6.166, 12.618], [-4.23, 3.704, 13.283], [-10.19, 3.635, 13.284], [-4.297, 0.387, 13.353], [-10.139, 0.463, 13.178], [-1.274, 3.674, 13.841], [-7.33, 3.608, 13.621], [-1.348, 0.545, 13.738], [-7.254, 0.42, 13.735], [-2.79, 6.167, 14.287], [-8.565, 6.147, 14.281], [-5.784, 2.166, 14.684], [0.293, 2.031, 14.74], [-2.938, -0.016, 15.117], [-9.002, -0.11, 15.06], [-3.002, 4.147, 15.14], [-8.842, 4.16, 15.061], [-0.345, 6.047, 14.834], [-6.159, 6.492, 14.813], [-3.495, 2.056, 15.455], [-9.135, 2.011, 15.462], [-5.799, 4.468, 16.1], [-10.851, 4.481, 16.052], [-5.897, 8.533, 16.215], [-11.108, 7.944, 15.665], [-3.516, 14.091, 17.632], [-3.525, 10.01, 17.445], [-4.734, 7.87, 17.597], [-5.919, 14.003, 17.744], [-4.758, 12.004, 17.639], [-6.006, 9.902, 17.741], [-7.204, 7.883, 17.525], [-8.311, 14.086, 17.699], [-7.167, 12.035, 17.404], [-8.41, 9.998, 17.297], [-9.512, 7.88, 17.798], [-10.693, 14.056, 17.697], [-9.526, 12.052, 17.734], [-10.681, 9.959, 17.852], [-11.886, 7.96, 17.426], [-13.077, 14.125, 17.811], [-11.908, 12.01, 17.569], [-13.068, 9.983, 17.773], [-2.373, 7.931, 17.686], [-2.357, 12.077, 17.722], [-3.582, 7.208, 19.698], [-3.58, 11.292, 19.652], [-4.747, 9.262, 19.632], [-5.955, 7.208, 19.644], [-4.741, 13.37, 19.661], [-5.957, 11.322, 19.649], [-7.157, 9.251, 19.647], [-8.316, 7.205, 19.711], [-7.142, 13.356, 19.661], [-8.309, 11.3, 19.586], [-9.479, 9.283, 19.722], [-10.726, 7.218, 19.688], [-9.509, 13.384, 19.694], [-10.716, 11.336, 19.717], [-11.892, 9.249, 19.692], [-13.069, 7.238, 19.696], [-11.885, 13.371, 19.671], [-13.07, 11.327, 19.732], [-2.416, 9.274, 19.684], [-2.396, 13.374, 19.724], [-3.58, 14.057, 21.778], [-3.58, 9.947, 21.778], [-4.767, 7.892, 21.778], [-5.953, 14.057, 21.778], [-4.767, 12.002, 21.778], [-5.953, 9.947, 21.778], [-7.14, 7.892, 21.778], [-8.327, 14.057, 21.778], [-7.14, 12.002, 21.778], [-8.327, 9.947, 21.778], [-9.514, 7.892, 21.778], [-10.701, 14.057, 21.778], [-9.514, 12.002, 21.778], [-10.701, 9.947, 21.778], [-11.888, 7.892, 21.778], [-13.074, 14.057, 21.778], [-11.888, 12.002, 21.778], [-13.074, 9.947, 21.778], [-2.393, 7.892, 21.778], [-2.393, 12.002, 21.778], [-3.58, 7.207, 23.781], [-3.58, 11.317, 23.781], [-4.766, 9.262, 23.781], [-5.953, 7.207, 23.781], [-4.766, 13.372, 23.781], [-5.953, 11.317, 23.781], [-7.14, 9.262, 23.781], [-8.327, 7.207, 23.781], [-7.14, 13.372, 23.781], [-8.327, 11.317, 23.781], [-9.514, 9.262, 23.781], [-10.701, 7.207, 23.781], [-9.514, 13.372, 23.781], [-10.701, 11.317, 23.781], [-11.888, 9.262, 23.781], [-13.074, 7.207, 23.781], [-11.888, 13.372, 23.781], [-13.074, 11.317, 23.781], [-2.393, 9.262, 23.781], [-2.393, 13.372, 23.781]]}, "notes_on_the_results": {"warnings": ["The ceramic's top, from which the height is taken, is at its highest O, and 0.46 Å above the bare face's. Of the atoms in its outer 1 Å, 3 of 6 O have risen by 0.30 to 0.46 Å, 4 of 4 In have risen by 0.16 to 0.24 Å, 2 of 6 O have sunk by 0.14 to 0.15 Å and 4 of 4 La have sunk by 0.15 to 0.55 Å. The rest have kept their heights within 0.1 Å."]}, "run_times": ["search of a film's placings with PET-MAD (160 atoms): 234 s on 16 vCPUs (AMD EPYC).", "r²SCAN+rVV10 relaxation of a slab (160 atoms): 814 s on 60 vCPUs (Intel Xeon).", "r²SCAN+rVV10 relaxation of a slab, 4 runs (80 atoms): 113 to 2,101 s each on 16 vCPUs (AMD EPYC).", "r²SCAN+rVV10 levels of a slab (160 atoms): 179 s on 60 vCPUs (Intel Xeon)."]}